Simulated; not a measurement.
{"formula": "CdGeP2", "space_group": "I-42d", "property": "Seebeck coefficient against doping and temperature", "of": {"carriers": "holes"}, "method": {"name": "Boltzmann equation at a constant relaxation time, on HSE06's bands with spin–orbit coupling, as our own script fitted them to its levels and r²SCAN's", "program": "The DFT code and BoltzTraP2 26.3.1", "known_error": "In our only tests with gaps over 1 eV in r²SCAN, on three oxides and TiCoSb, whose gaps reach 2.2 eV, it fell short of all 14 measured coefficients, typically by a third."}, "notes": ["BoltzTraP2 interpolated the bands from 184 k-points that symmetry leaves distinct, and misses further points near the edges by about 2 meV.", "Each mass is that of one parabolic band with as many holes and the same conductivity or Seebeck coefficient.", "The values without an axis are for grains of all orientations side by side.", "While one sign of carrier conducts, the coefficient depends on how the relaxation time changes with energy, and not on its length. The second set of values has scattering in proportion to the density of states, which in doped crystals missed measurements by more, nearly always falling short, and sometimes had the wrong sign.", "Doping only moves the Fermi level in the static crystal's bands, which is crude at 10²¹ per cm³. Phonon drag and polarons are left out, and whether the crystal can be so doped or so heated isn't calculated.", "The remaining notes are on the crystal's structure and ground state.", "The gap in r²SCAN is typically 20 to 30% too narrow, by our tests."], "caution": "Some of these results are doubtful; see the notes after them.", "structure": {"cell": {"a": 5.76, "c": 10.828}, "sites": [["Cd", "4a", 0, 0, 0], ["Ge", "4b", 0, 0, 0.5], ["P", "8d", 0.2834, 0.25, 0.125]], "relaxed_in": "r²SCAN", "starting_structure": "a measured one from the Crystallography Open Database"}, "values": {"net_doping_per_cm3": [1e+18, 1e+19, 1e+20, 1e+21], "seebeck_coefficient_microvolt_per_K": {"300 K": [380, 212, 114, 48], "600 K": [556, 365, 205, 91], "900 K": [652, 456, 272, 126]}, "seebeck_coefficient_with_scattering_by_density_of_states_microvolt_per_K": {"300 K": [270, 100, 32, 12], "600 K": [407, 218, 80, 23], "900 K": [501, 306, 137, 39]}, "seebeck_coefficient_by_axis_microvolt_per_K": {"a": {"300 K": [411, 238, 118, 48], "600 K": [571, 378, 208, 91], "900 K": [658, 461, 275, 127]}, "c": {"300 K": [348, 181, 106, 48], "600 K": [532, 343, 199, 91], "900 K": [641, 446, 268, 126]}}, "conductivity_over_relaxation_time_1e18_per_ohm_m_s": {"300 K": [0.08, 0.72, 5.8, 45], "600 K": [0.061, 0.59, 5.4, 43], "900 K": [0.051, 0.51, 4.8, 39]}, "conductivity_over_relaxation_time_by_axis_1e18_per_ohm_m_s": {"a": {"300 K": [0.06, 0.59, 5.7, 44], "600 K": [0.055, 0.55, 5.3, 42], "900 K": [0.049, 0.48, 4.7, 38]}, "c": {"300 K": [0.12, 0.99, 6.0, 48], "600 K": [0.071, 0.68, 5.7, 45], "900 K": [0.055, 0.55, 5.1, 41]}}, "undoped_seebeck_coefficient_microvolt_per_K": {"900 K": -474}, "undoped_seebeck_coefficient_with_scattering_by_density_of_states_microvolt_per_K": {"900 K": -901}, "undoped_seebeck_coefficient_by_axis_microvolt_per_K": {"a": {"900 K": -490}, "c": {"900 K": -444}}, "undoped_conductivity_over_relaxation_time_1e18_per_ohm_m_s": {"900 K": 0.00011}, "undoped_conductivity_over_relaxation_time_by_axis_1e18_per_ohm_m_s": {"a": {"900 K": 0.0001}, "c": {"900 K": 0.00011}}, "undoped_carriers_of_each_sign_per_cm3": {"900 K": 580000000000000.0}, "fermi_level_below_the_valence_band_top_eV": {"300 K": [-0.04, 0.03, 0.13, 0.34], "600 K": [-0.17, -0.05, 0.09, 0.32], "900 K": [-0.34, -0.16, 0.03, 0.29]}, "conductivity_mass_in_electron_masses": {"300 K": [0.35, 0.39, 0.48, 0.62], "600 K": [0.47, 0.47, 0.52, 0.66], "900 K": [0.55, 0.56, 0.58, 0.72]}, "seebeck_mass_in_electron_masses": {"300 K": [0.41, 0.49, 0.91, 1.6], "600 K": [0.81, 0.85, 1.1, 1.6], "900 K": [1.1, 1.2, 1.3, 1.6]}, "highest_power_factor_over_relaxation_time_1e10_W_per_m_K2_s": {"300 K": 11, "600 K": 36, "900 K": 63}, "doping_at_that_power_factor_per_cm3": {"300 K": 7e+20, "600 K": 8e+20, "900 K": 9e+20}, "seebeck_coefficient_at_that_power_factor_microvolt_per_K": {"300 K": 57, "600 K": 99, "900 K": 131}, "with_a_coefficient_of_at_least_100_microvolt_per_K": {"highest_power_factor_over_relaxation_time_1e10_W_per_m_K2_s": {"300 K": 8.4, "600 K": 36}, "doping_at_that_power_factor_per_cm3": {"300 K": 1e+20, "600 K": 8e+20}, "seebeck_coefficient_at_that_power_factor_microvolt_per_K": {"300 K": 100, "600 K": 101}}, "gap_of_these_bands_eV": 1.68}, "ground_state": {"method": "r²SCAN", "program": "dft", "energy_above_hull_meV_per_atom": 0, "magnetic_order": "none"}, "notes_on_the_results": {"notes": ["The bands are r²SCAN's, corrected by a fit to HSE06's own levels at 42 k-points. Near the edges the fit misses a point that is left out of it by about 3 meV, on average.", "The bands have a gap of 1.68 eV, against a gap of 1.25 eV in r²SCAN with spin–orbit coupling.", "Within 0.3 eV of their top, the valence bands have maxima at Γ (one valley), at Γ (one valley, 0.21 eV lower) and at Γ (one valley, 0.28 eV lower).", "The undoped values hang on the gap, and the coefficient above all on the assumption that electrons and holes have the same relaxation time. At 900 K they hold only for a perfect crystal, since a real one's defects can outnumber so few carriers. At 900 K the coefficient can be tens of μV/K off, since the sums count no state over 18 kT from the Fermi level. At 300 and 600 K the gap is too wide for the sums to give them.", "The highest power factor is sought among the dopings of 10¹⁷ to 10²¹ per cm³ that give the coefficient the carriers' own sign, and leave the Fermi level within 0.5 eV of the gap. At 300 and 600 K its coefficient is under 100 μV/K in size, so the carriers' own conduction of heat would leave a poor thermoelectric."]}, "run_times": {"this_property": ["r²SCAN+SOC single point with band energies, 4 runs (8 atoms, 75 k-points): from 12 s (bands at 25 k-points) to 79 s (bands at 94 k-points) on 16 vCPUs, summing to 2.3 min.", "r²SCAN+SOC single point with band energies (8 atoms, 75 k-points, bands at 6 k-points): 29 s on 4 vCPUs (AMD EPYC).", "Gaussian-process model of a hybrid's correction to the bands, 3 runs: 1 s each on 4 vCPUs (Intel Xeon), summing to 3 s.", "HSE06+SOC single point with band energies, 2 runs (8 atoms, 3×3×3 k-mesh, light settings): 3.0 min (bands at 16 k-points) and 3.6 min (bands at 20 k-points) on 16 vCPUs (AMD EPYC).", "BoltzTraP2, band interpolation and Boltzmann transport (8 atoms, 16 bands, 184 irreducible k-points): 12 s on 4 vCPUs (Intel Xeon).", "BoltzTraP2, band interpolation and search for valleys (8 atoms, 16 bands, 184 irreducible k-points): 10 s on 4 vCPUs (Intel Xeon).", "Together these used 2.4 vCPU-hours."]}}